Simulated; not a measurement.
{"formula": "NiPtCuGa", "space_group": "F-43m", "property": "orbital make-up of the electronic states", "method": {"name": "r²SCAN, with Löwdin's projections of the states", "program": "our DFT code", "known_error": "In our tests on 61 crystals, our DFT code and VASP agreed within 0.05 eV on a centre and 1 point on a share nine times in ten, but another choice of orbitals often changes a share by 10 to 60% of itself, and typically moves a centre by 0.1 eV, or by 0.3 for an early metal's d and 0.7 for a metal's p."}, "notes": ["Our DFT code projects the states on free atoms' orbitals, made orthogonal by Löwdin's method, and our own script averages over energy, so counts and shares are approximate.", "A shell's centre is the mean energy of the middle 80% of its filled states, over all its element's atoms, and its marks are the means around their 10% and 90% points. Its count includes its share of the bonds, so a formally empty shell has one too.", "Energies are from the Fermi level, and states are counted down to −12 eV, or −17 for Ga 4s and Ga 4p. A shell may have gaps between its marks, so its centre is a mean and needn't be a level. Weight in a distant band can pull a mark far out, and the centre too.", "Densities of states are of both spins, and are converged to about 5%, except beside narrow peaks and in dips. Those at the Fermi level are averaged over about 0.1 eV, so beside a steep edge they take in its tail.", "The rest of the states lies in shells that aren't named, such as most elements' outer s, or in no orbital, as between the atoms. Most metals' empty p shells aren't projected on, so their neighbours' counts and shares take in part of that weight.", "These states are calculated without spin–orbit coupling, which would split Pt 5d."], "caution": "The crystal's structure or ground state is in some doubt; see the notes after the results.", "values": {"filled_shells": {"Ni 3d": {"electrons_per_atom": 9.0, "centre_eV": -1.69, "lower_mark_eV": -3.6, "upper_mark_eV": -0.8}, "Pt 5d": {"electrons_per_atom": 9.1, "centre_eV": -4.07, "lower_mark_eV": -6.0, "upper_mark_eV": -1.6}, "Cu 3d": {"electrons_per_atom": 9.7, "centre_eV": -2.9, "lower_mark_eV": -4.7, "upper_mark_eV": -1.5}, "Ga 4s": {"electrons_per_atom": 1.2, "centre_eV": -7.84, "lower_mark_eV": -10.0, "upper_mark_eV": -2.7}, "Ga 4p": {"electrons_per_atom": 2.5, "centre_eV": -4.55, "lower_mark_eV": -7.4, "upper_mark_eV": -1.3}}, "states_at_the_fermi_level_per_eV_per_atom": 0.52, "mean_states_per_eV_per_atom_in_ranges_from_the_fermi_level": {"−1.5 to 0 eV": 1.06, "−0.3 to 0 eV": 0.47, "0 to 0.3 eV": 0.47, "0 to 1.5 eV": 0.35}, "shares_at_the_fermi_level_percent": {"Ni 3d": 44, "Pt 5d": 18, "Ga 4p": 18, "Cu 3d": 6, "Ga 4s": 2, "the rest": 12}, "states_at_the_fermi_level_per_eV_per_atom_of_its_element": {"Ni 3d": 0.92, "Pt 5d": 0.38, "Cu 3d": 0.12, "Ga 4s": 0.048, "Ga 4p": 0.37}}, "structure": {"cell": {"a": 5.89}, "sites": [["Ni", "4a", 0, 0, 0], ["Pt", "4b", 0.5, 0.5, 0.5], ["Cu", "4c", 0.25, 0.25, 0.25], ["Ga", "4d", 0.75, 0.75, 0.75]], "relaxed_in": "r²SCAN", "starting_structure": "a calculated one from the Open Quantum Materials Database"}, "ground_state": {"method": "r²SCAN", "program": "our DFT code", "energy_above_hull_meV_per_atom": 36, "magnetic_order": "ferromagnetic", "kind_of_order_is_decided_in_this_method": false}, "notes_on_the_results": {"notes": ["Within 1.5 eV of the Fermi level the density of states, per eV and atom and averaged over about 0.1 eV, is highest (2.51) at −1.10 eV. It stays above half of that from −1.43 to −0.88 eV. Within 1.5 eV of the Fermi level it is lowest (0.26) at the upper end of that range.", "The remaining notes are on the crystal's structure and ground state.", "Another structure of this formula, one from Alexandria in space group Pmmm, lies 36 meV per atom below the crystal.", "The magnetic order is undecided, since the lowest states are too close to rank with confidence. DFT often gives a metal weak moments that the real one lacks, so this one's may not be real."]}, "run_times": {"this_property": ["Our DFT code, r²SCAN single point with density of states, 3 runs (4 atoms, 19×19×19 k-mesh for the density of states, spin-polarised): from 43 s (10×10×10 k-mesh) to 1.7 min (16×16×16 k-mesh) on 4 vCPUs (AMD EPYC), summing to 3.2 min."]}}